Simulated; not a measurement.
{"film": "amorphous Ga–Zn oxide (Ga:Zn = 1:1)", "defect": "one added H", "method": "Plane-wave PAW DFT in VASP 6.6.1, with the potentials In_d, Ga_d_GW, Zn, O and H, at 450 eV, in a periodic amorphous cell of about 72 metal atoms, made self-consistent at the one k-point (¼, ¼, ¼). Each run begins with a rough one in PBEsol, which in a charged cell gives a BRMIX warning, as it starts from neutral atoms. Every run is a single point at a structure that r²SCAN relaxed in our DFT code, in a cell that a learned potential had quenched. A defect's structure is a minimum from a search about one site. It needn't be the lowest there, nor its charge the stable one. The cell has one defect for about 100 O, and a uniform background cancels any charge. Its O are matched to the perfect film's by the least movement, which also names any vacant site, and a distance from the defect is from the nearest of that site and its H. The O K edge is the absorption of X-rays by one O's 1s electron, in the dipole approximation, as the mean of three polarisations. The cell is made self-consistent, without spin, with a whole 1s electron or half of one taken from that O and from the cell, in the meta-GGA r²SCAN or LAK. With that density held, the empty levels are found at four special k-points. A line's energy is its level, plus the cost in total energy of the whole hole in the same functional, plus one constant for each method, which puts crystalline ZnO's highest peak at 537.6 eV, the median of seven published spectra, which span 1.1 eV. Lines are Gaussians, 1 eV wide at half height, and there are no vibrations or excitations of a second electron. Everything is for 528 to 548 eV. The edge is where the cross-section first reaches 0.25 Mb, the mean energy is weighted by it, and a peak is a maximum that stands out by 3% of the highest. An initial-state shift is the depth of r²SCAN's 1s level with no hole, less the mean in the perfect cell. For that, the levels of the half of the atoms that lie furthest from the defect are aligned with the perfect cell's. The O is the hydroxyl's, or at a vacancy the one within 4 Å whose level the vacancy changes most, up or down. It's compared with the O at the same site of the perfect film. A film's spectrum would be the mean over all its O. The initial-state shifts aren't corrected for the charged defect's periodic images or background. In, Ga and Zn count as bonded to O within 2.65, 2.35 and 2.5 Å, and to H within 2.45, 2.2 and 2.25, and H to O within 1.3.", "film's_making": "The film is modelled by 8 cubic, periodic and stoichiometric cells of 162 atoms, with no surface and no hydrogen of their own. A learned potential cooled each from a melt, at 10 K/ps from 1,900 to 700 K, at no pressure. r²SCAN relaxed the cells to zero pressure, though a cube keeps a shear stress of about 1 GPa, and aged them: it put a vacancy (neutral, and +2) or a proton at each O, or a hydride beside each metal atom, relaxed, undid that and relaxed again, and kept any form that was over 0.04 eV lower with no O–O or metal–metal bond. A wider search can still find lower ones. A sputtered or ALD film isn't made so, and its structure may differ.", "known_errors": "At three sites in r²SCAN with a whole hole, a 3×3×3 mesh in place of the four k-points changed the cross-section by 1% on average, and moved the edge and peaks by at most 0.1 eV, though a faint peak can come or go. No larger cell was tried, and no second code has repeated a spectrum.", "lab_check": "Six measured peaks of crystalline β-Ga₂O₃, In₂O₃ and Mg(OH)₂ were compared with our nearest ones. On the scale that we had fixed beforehand, from the highest peaks of ZnO and MgO, r²SCAN's with a whole hole were 1.0 eV off on average, or 30% of the peaks' spacing, which misses our bar of 15%. That matched different peaks of MgO, so after seeing the spectra we set the scale here on ZnO alone. On it the miss is 0.5 eV (15%) with a whole hole in either functional, which is no fresh test. Half a hole does as well on the oxides, but gives no separate first peak in the hydroxide. The heights weren't checked, and we found no measured spectrum of a film like these or of a defect.", "series": "O K edges: added H atoms in amorphous Ga–Zn oxide (Ga:Zn = 1:1)", "cell": {"name": "cell 6, site 87", "atoms_with_no_defect": "Ga36 Zn36 O90", "side_Å": 12.66, "film's_density_g/cm³": 5.17}, "charge": "+1", "hydrogen_is": "a hydroxyl", "atoms_within_4_Å_of_the_defect_or_described_below,_by_their_numbers_in_this_cell,_xyz_in_Å": "H 162: 0.00 0.00 0.00; O 110: -0.75 -0.10 -0.67; O 153: 1.22 0.24 0.97; Zn 62: 1.90 1.51 -0.37; Ga 10: -2.21 -1.07 -0.15; Ga 5: -0.24 0.51 -2.43; Ga 2: 1.92 -1.46 0.91; O 87: 1.52 0.80 -2.12; Zn 42: 0.30 1.30 2.46; O 99: -2.15 -1.70 1.54; O 151: 2.19 -2.12 -0.84; O 78: 0.72 -2.79 1.41; O 161: 0.78 3.22 -0.27; O 94: -0.15 -1.77 -2.82; O 157: -1.34 2.10 -2.26; O 147: -1.47 2.24 2.20; O 124: -3.49 0.22 -0.26; Zn 48: 2.53 -0.81 -2.32; O 132: -2.49 -2.53 -1.30; Ga 19: -0.96 -2.92 2.21; Ga 1: -0.72 3.57 -1.25; O 134: 0.20 0.01 3.88", "about_this_form": ["The film doesn't go back once this defect is undone, so its changes include a lasting rearrangement."], "O": "atom 110", "is": "a hydroxyl's O", "neighbours_(and_how_many_O_each_metal_has)": "Ga at 1.83 Å (4 O), Ga at 1.92 Å (5 O); H at 1.013 Å", "from_the_defect_Å": 1.01, "in_the_perfect_film": "Ga at 1.83 Å (4 O), Ga at 1.88 Å (4 O), Ga at 1.90 Å (4 O)", "moved_from_there_Å": 0.97, "initial-state_shift_in_r²SCAN_eV": 0.62, "of_which_the_change_from_the_perfect_film_eV": 0.48, "absorption_in_the_perfect_film": {"cross-section_in_Mb_at_every_0.5_eV_from_528_eV": {"r²SCAN, whole hole": "0.00 0.00 0.00 0.00 0.00 0.00 0.00 0.02 0.07 0.16 0.30 0.54 0.83 1.01 1.02 0.95 0.83 0.74 0.78 0.77 0.76 0.87 0.97 0.90 0.78 0.66 0.58 0.55 0.54 0.51 0.46 0.43 0.41 0.40 0.40 0.38 0.37 0.36 0.34 0.32 0.33", "r²SCAN, half a hole": "0.00 0.00 0.00 0.00 0.00 0.00 0.01 0.03 0.07 0.15 0.27 0.40 0.57 0.77 0.95 1.04 0.95 0.86 0.83 0.76 0.76 0.94 1.13 1.12 1.00 0.91 0.83 0.79 0.72 0.65 0.61 0.58 0.54 0.54 0.51 0.49 0.47 0.43 0.40 0.39 0.38", "LAK, whole hole": "0.00 0.00 0.00 0.00 0.00 0.00 0.00 0.03 0.10 0.19 0.34 0.60 0.86 0.97 0.95 0.90 0.79 0.69 0.72 0.74 0.74 0.84 0.92 0.85 0.76 0.67 0.61 0.56 0.52 0.48 0.45 0.42 0.40 0.39 0.38 0.37 0.36 0.35 0.32 0.31 0.32"}, "peaks_in_eV_(and_Mb)": {"r²SCAN, whole hole": "534.7 (1.03), 537.2 (0.78), 539.0 (0.97)", "r²SCAN, half a hole": "535.5 (1.04), 539.2 (1.15)", "LAK, whole hole": "534.6 (0.97), 539.0 (0.92)"}, "edge_eV": {"r²SCAN, whole hole": 532.84, "r²SCAN, half a hole": 532.92, "LAK, whole hole": 532.76}, "mean_energy_eV": {"r²SCAN, whole hole": 539.14, "r²SCAN, half a hole": 539.67, "LAK, whole hole": 539.08}}, "absorption_with_the_defect": {"cross-section_in_Mb_at_every_0.5_eV_from_528_eV": {"r²SCAN, whole hole": "0.00 0.00 0.00 0.00 0.00 0.00 0.00 0.00 0.00 0.01 0.04 0.12 0.28 0.51 0.71 0.79 0.70 0.62 0.70 0.85 0.99 1.11 1.29 1.29 1.06 0.91 0.93 0.99 0.83 0.70 0.65 0.57 0.49 0.45 0.42 0.42 0.38 0.34 0.31 0.30 0.33", "r²SCAN, half a hole": "0.00 0.00 0.00 0.00 0.00 0.00 0.00 0.00 0.01 0.02 0.06 0.14 0.25 0.37 0.50 0.59 0.60 0.61 0.70 0.78 0.81 0.79 0.80 0.92 1.02 0.98 1.05 1.22 1.31 1.29 1.15 0.99 0.85 0.70 0.64 0.57 0.49 0.43 0.38 0.39 0.43", "LAK, whole hole": "0.00 0.00 0.00 0.00 0.00 0.00 0.00 0.00 0.00 0.01 0.04 0.11 0.26 0.49 0.70 0.79 0.71 0.64 0.71 0.84 0.96 1.07 1.25 1.28 1.06 0.88 0.87 0.95 0.83 0.68 0.63 0.56 0.49 0.44 0.41 0.41 0.39 0.35 0.32 0.30 0.32"}, "peaks_in_eV_(and_Mb)": {"r²SCAN, whole hole": "535.4 (0.79), 539.2 (1.33), 541.4 (0.99)", "r²SCAN, half a hole": "540.0 (1.02), 542.1 (1.31)", "LAK, whole hole": "535.5 (0.79), 539.3 (1.30), 541.5 (0.95)"}, "edge_eV": {"r²SCAN, whole hole": 533.93, "r²SCAN, half a hole": 534.0, "LAK, whole hole": 533.97}, "mean_energy_eV": {"r²SCAN, whole hole": 540.07, "r²SCAN, half a hole": 540.89, "LAK, whole hole": 540.08}}, "change_from_the_perfect_film_eV": {"edge": {"r²SCAN, whole hole": 1.09, "r²SCAN, half a hole": 1.08, "LAK, whole hole": 1.21}, "mean energy": {"r²SCAN, whole hole": 0.94, "r²SCAN, half a hole": 1.22, "LAK, whole hole": 0.99}}, "run_times": ["r²SCAN ground state, with core levels and field gradients, in VASP, 2 runs (162 to 163 atoms): 529 to 688 s each on 16 vCPUs (AMD EPYC).", "r²SCAN single point with a core hole, and its absorption at that density, in VASP, 2 runs (162 to 163 atoms): 1,354 to 2,175 s each on 16 vCPUs (AMD EPYC, Intel Xeon).", "r²SCAN single point with half a core hole, and its absorption at that density, in VASP, 2 runs (162 to 163 atoms): 1,193 to 1,684 s each on 16 vCPUs (AMD EPYC, Intel Xeon).", "LAK single point with a core hole, and its absorption at that density, in VASP, 2 runs (162 to 163 atoms): 1,880 to 2,664 s each on 16 vCPUs (AMD EPYC).", "LAK ground state, with core levels and field gradients, in VASP, 2 runs (162 to 163 atoms): 487 to 578 s each on 16 vCPUs (AMD EPYC, Intel Xeon)."]}